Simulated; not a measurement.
{"material": "amorphous Hf₈₁Al₁₉ oxide", "family": "optical oxide films and glasses", "design": {"base": "Hf", "second": "Al", "second_percent": 19, "third": null, "third_percent": 0, "fourth": null, "fourth_percent": 0}, "nominal_atomic_percent": {"Al": 6.54, "Hf": 27.88, "O": 65.58}, "method": "The learned potential PET-MAD-S 1.6 cooled 6 melts of about 99 atoms (starting temperature 4300 to 4500 K) at 96 to 290 K/ps, with its pressure corrected to DFT's, to 45% of their starting temperature, and then to 300 K in a few ps. r²SCAN+rVV10 then relaxed each glass's atoms and volume at 0 K. Springs kept the hot anions from pairing. So fast a quench leaves more disorder than a real glass has, and the composition may really crystallise or unmix. VASP then calculated the cells in r²SCAN+rVV10 at one k-point, without spin. A cell counts as relaxed if no force is over 0.15 eV/Å. A learned potential proposes how the ions follow a strain or a field, and directions in which it slides are pinned. That can leave one cell's modulus a fifth too high. The moduli are Voigt's averages, an upper bound. Neighbours are counted within 1.32 times the cation's usual distance to its three nearest anions, and their means are over the cations. The mean bond length averages each kind of bond's median. The formation energy is from the elements' crystals and molecules, whose runs had their own cutoff and k-meshes, with no correction. The electrons' responses are plain r²SCAN's. The spectrum is of independent electrons on a finer mesh, with the empty bands raised by HSE06's shift. Tauc's line is fitted where α is 30,000 to 200,000 per cm, and no gap is given where it ends well below the cells' lowest transitions. The index is at 633 nm, from ε∞ in a finite field, with that spectrum's dispersion.", "check_against_measurements": {"summary": "Against measurements on dense films and bulk glasses of oxides and oxynitrides, this method's mean error, and its root-mean-square error in a change, were: density 1% low and 5% (45 cases); Young's modulus 18% low and 21% (29 cases); index 1% high and 3% (34 cases); dielectric constant κ 3% low and 37% (76 cases); Tauc gap 13% low and 23% (31 cases, and 1 with no value). Over amorphous materials of all sorts, they were 1% high and 2% for 50 bond lengths, and 1% high and 13% for 53 coordination numbers. No formation energy or thermal conductivity was compared.", "properties": {"density": {"bar": "met", "least_change_taken_as_resolved": "12%"}, "Young's modulus": {"bar": "missed, with an error in a change of 21% (23% among films), against a bar of 11% and 64% for predicting no change", "least_change_taken_as_resolved": "26%"}, "refractive index": {"bar": "missed, with an error in a change of 4.1% among films, against a bar of 3.5% and 19% for predicting no change", "least_change_taken_as_resolved": "7%"}, "dielectric constant κ": {"bar": "missed, with an error in a change of 37% (45% among films), against a bar of 15% and 90% for predicting no change", "least_change_taken_as_resolved": "57%"}, "Tauc gap": {"bar": "missed, with an error in a change of 23%, against a bar of 9% and 39% for predicting no change", "least_change_taken_as_resolved": "26%"}, "mean bond length": {"bar": "missed, with an error in a change of 2.7% among films, against a bar of 2% and 22% for predicting no change", "least_change_taken_as_resolved": "4%"}, "mean coordination number": {"bar": "missed, with an error in a change of 13% (15% among films), against a bar of 10% and 69% for predicting no change", "least_change_taken_as_resolved": "17%"}}}, "density_g_per_cm3": {"mean": 8.68, "standard_error": 0.104, "cells": 6}, "youngs_modulus_gpa": {"mean": 160.236, "standard_error": 3.368, "cells": 6}, "refractive_index": {"mean": 2.049, "standard_error": 0.013, "cells": 4}, "static_dielectric_constant": {"mean": 17.709, "standard_error": 0.87, "cells": 4}, "tauc_gap_ev": {"mean": 5.47, "standard_error": 0.032, "cells": 4}, "mean_coordination": {"mean": 6.147, "standard_error": 0.054, "cells": 6}, "mean_bond_length_angstrom": {"mean": 2.071, "standard_error": 0.002, "cells": 6}, "formation_energy_ev_per_atom": {"mean": -3.646, "standard_error": 0.005, "cells": 6}, "reuss_lower_bound_on_youngs_modulus_gpa": 149.216, "neighbours": {"Al": {"O": {"number": 4.632, "median_distance_angstrom": 1.816}}, "Hf": {"O": {"number": 6.494, "median_distance_angstrom": 2.112}}, "O": {"Al": {"number": 0.452, "median_distance_angstrom": 1.816}, "Hf": {"number": 2.771, "median_distance_angstrom": 2.112}}}, "spectrum": {"note": "Near and below the gap it includes the defect states that so fast a quench leaves.", "photon_energy_ev": [4.5, 5.0, 5.5, 6.0, 6.5, 7.0, 7.5, 8.0, 8.5], "epsilon_2": [0.0, 0.0, 0.045, 0.32, 1.07, 2.291, 3.694, 4.56, 4.909]}, "notes_on_the_results": {"remarks": ["1 of the 6 melts showed Bragg peaks at first, and ended amorphous only when cooled again, faster.", "HSE06's highest filled and lowest empty levels at Γ, which may be a defect's, lie 5.37, 5.33, 5.41, 5.39 eV apart in the cells. It puts the six levels on each side of the gap 1.12 eV further apart, on average, than r²SCAN does.", "Tauc's line is fitted to the cells' mean r²SCAN spectrum of independent electrons, raised by that much, where α is 30,000 to 200,000 cm⁻¹. α first reaches 10,000 cm⁻¹ at 5.65 eV and 100,000 cm⁻¹ at 6.35 eV.", "The cells' own indices are 2.067, 2.030, 2.075, 2.023, and those cells' mean density is 8.732 g/cm³."]}, "run_times": ["melt and quench on the learned potential PET-MAD-S 1.6, 6 runs (96 to 104 atoms): 3,238 to 9,272 s each on 4 vCPUs (AMD EPYC, Intel Xeon).", "r²SCAN+rVV10 relaxation in VASP, 6 runs (96 to 104 atoms): 256 to 427 s each on 16 vCPUs (AMD EPYC, Intel Xeon).", "r²SCAN response to a field in VASP, 4 runs (96 to 104 atoms): 739 to 1,444 s each on 16 vCPUs (AMD EPYC, Intel Xeon).", "r²SCAN+rVV10 force constants in VASP, 4 runs (96 to 104 atoms): 453 to 1,129 s each on 16 vCPUs (AMD EPYC, Intel Xeon).", "r²SCAN+rVV10 elastic constants in VASP, 6 runs (96 to 104 atoms): 698 to 1,282 s each on 16 vCPUs (AMD EPYC, Intel Xeon).", "HSE06 levels in VASP, 4 runs (96 to 104 atoms): 159 to 341 s each on 16 vCPUs (AMD EPYC, Intel Xeon).", "r²SCAN optical spectrum in VASP, 4 runs (96 to 104 atoms): 460 to 995 s each on 16 vCPUs (AMD EPYC, Intel Xeon)."]}